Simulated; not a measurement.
{"formula": "YPdSb", "space_group": "P6_3mc", "property": "electric field gradients and quadrupole couplings", "method": {"name": "r²SCAN", "program": "our DFT code", "known_error": "In our tests on 74 crystals, 83 quadrupole couplings of various elements lay typically 10% from the measured ones, and within 25% four times in five, though small ones can be far off."}, "notes": ["The gradients are for atoms at rest. Vzz is the tensor's principal value of largest size. A coupling is the size of eQVzz/h, for the isotope's tabulated quadrupole moment Q (Stone, IAEA, INDC(NDS)-0833, 2021).", "Spin–orbit coupling is left out, which can move the gradients at and beside Sb. In our tests it moved some heavy elements' by next to nothing, and Bi's in Bi₂Se₃ by over half.", "The gradient at Pd is what is left of large parts that cancel. In our repeats of gradients over 0.3 × 10²¹ V/m² that passed our other checks, our DFT code's and VASP's sizes differed by over a quarter at 3 of 36 sites of Pd and 12 of 55 of Pt."], "caution": "Some of these results are doubtful; see the notes after them.", "structure": {"cell": {"a": 4.575, "c": 7.451}, "sites": [["Y", "2a", 0, 0, 0], ["Pd", "2b", "1/3", "2/3", 0.1654], ["Sb", "2b", "1/3", "2/3", 0.7735]], "relaxed_in": "r²SCAN", "starting_structure": "a calculated one from the Alexandria database"}, "values": {"sites": {"Y": {"Vzz_1e21_V_per_m2": 1.6, "asymmetry": 0.0}, "Pd": {"Vzz_1e21_V_per_m2": -0.64, "asymmetry": 0.0, "isotope": "105Pd", "quadrupole_coupling_size_MHz": 10.2, "highest_NQR_line_MHz": 3.06}, "Sb": {"Vzz_1e21_V_per_m2": 6.64, "asymmetry": 0.0, "Vzz_axis": "along c (towards a neighbouring Pd)", "isotope": "121Sb", "quadrupole_coupling_size_MHz": 87.2, "highest_NQR_line_MHz": 26.1}}}, "ground_state": {"method": "r²SCAN", "program": "our DFT code", "energy_above_hull_meV_per_atom": 56, "magnetic_order": "none"}, "notes_on_the_results": {"notes": ["By Löwdin's projections, Sb's p orbital along the axis of Vzz holds 1.24 electrons, and the two across it 1.30 each on average. These counts move charge from anions to cations, so they compare only between sites with like neighbours, and to about 0.03 electron. In our tests an imbalance of under 0.2 electron followed the gradient poorly.", "At Y and Pd, a coarser mesh of k-points may change the gradient by up to a quarter, or by 0.04 × 10²¹ V/m² where it is small.", "The remaining notes are on the crystal's structure and ground state.", "The crystal lies 56 meV per atom above another structure of this formula, one from the Materials Project in space group F-43m."]}, "run_times": {"this_property": ["Our DFT code, r²SCAN single point with electric field gradients (6 atoms, 3,564 k-points): 15 s on 16 vCPUs (Intel Xeon).", "Our DFT code, r²SCAN single point with electric field gradients (6 atoms, 1,764 k-points): 34 s on 4 vCPUs (Intel Xeon).", "Our DFT code, r²SCAN single point (6 atoms, 847 k-points): 33 s on 4 vCPUs (Intel Xeon).", "Together these used 8.5 vCPU-minutes."]}}